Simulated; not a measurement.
{"formula": "Ni0.254Co0.746", "space_group": "Fm-3m", "property": "random alloy", "of": {"alloy": "Ni1-xCox", "x": 0.746}, "method": {"name": "r²SCAN on a special quasirandom cell of 63 atoms, at 0 K and without the entropy of mixing", "program": "The DFT code, and icet 4.0 for the arrangement", "known_error": "In our tests on eight alloys of two metals, the mixing energy missed the measured or fitted one by 17 meV per atom on average, and by 48 in Cu–Au; but only one of those (Fe–V) had Cr, Fe or Co, and in other tests the formation energies of several compounds of these metals were 100 to 200 meV per atom off."}, "notes": ["The cell's spins were started in the ferromagnetic order that was found for Co, but any on Ni as they lie in Ni. No other start was tried, so a lower state may exist, and a real alloy's spins may be disordered. The mixing energy is taken from each end member's own lowest state, which for Ni is ferromagnetic.", "In our tests on metals, r²SCAN made strong magnets' moments 14% too large on average, and gave moments to many that have no magnetic order, which can also shift a mixing energy.", "The distances are means over each shared site's 12 nearest atoms.", "The formation energy is relative to ferromagnetic fcc Co (lower in r²SCAN than its usual form) and ferromagnetic fcc Ni.", "Our list of phases has no other structure of this formula, so none was compared.", "r²SCAN puts the magnetic metals Cr, Fe and Co too low in energy beside many of their compounds, so one that has been made can seem unstable, most of all where that element is among its competing phases. In our tests, the formation energies of CoSb, Co₂P, Zr₂Co, HfCo₂, FeGe, FeSi and Cr₃Si lay about 0.1 to 0.2 eV per atom above measured ones, but those of Pt's alloys with Cr or Fe (CrPt₃, FePt, FePt₃ and Fe₃Pt) lay about as far below."], "structure": {"cell": {"a": 3.496}, "sites": [[{"Ni": 0.254, "Co": 0.746}, "4a", 0, 0, 0]], "relaxed_in": "r²SCAN", "starting_structure": "one between the relaxed Ni and Co, both begun in the structure of Ni, which is a measured one from the Crystallography Open Database"}, "values": {"mixing_energy_meV_per_atom": 10.7, "interaction_parameter_eV_per_shared_site": 0.056, "formation_energy_eV_per_atom": 0.011, "net_spin_moment_μB_per_atom": 1.55, "mean_sizes_of_spin_moments_in_atomic_spheres_μB": {"Co": 1.96, "Ni": 0.74}, "density_g_per_cm3": 9.15, "volume_Å3_per_atom": 10.68, "volume_above_vegards_law_percent": -0.7, "mean_nearest_neighbour_distances_Å": {"Ni–Ni": 2.47, "Ni–Co": 2.47, "Co–Co": 2.47}}, "ground_state": {"method": "r²SCAN", "program": "dft", "energy_above_hull_meV_per_atom": 32}, "notes_on_the_results": {"notes": ["Among measured and predicted phases the hull is of Co3Ni (P6_3/mmc) and CoNi (Pmma), and lies 21 meV per atom below the end members in this structure, from which the mixing energy is taken.", "The mixing energy takes the end members on the cell's own k-points, and would be 10.6 meV per atom with them on their usual meshes. In our tests on small cells of metals, the k-points left errors of up to 4 meV per atom in the mixing energy.", "The structure is the supercell's average, in Ni's symmetry, and the atoms lie up to 0.03 Å from its sites. A learned potential took the relaxation's first steps, and DFT finished it."]}, "run_times": {"this_property": ["r²SCAN single point, 24 runs: from 1 s (1 atom, 9×9×9 k-mesh, spin-polarised) to 1.9 min (1 atom, 9,450 k-points, spin-polarised) on 4 vCPUs, summing to 5.5 min.", "r²SCAN single point (63 atoms, 150 k-points, spin-polarised): 2.6 h on 32 vCPUs (AMD EPYC).", "r²SCAN relaxation, 8 runs (spin-polarised): from 11 s (1 atom, 20×20×20 k-mesh, 6 steps) to 29 s (2 atoms, 4,000 k-points, 8 steps) on 4 vCPUs, summing to 2.5 min.", "r²SCAN relaxation, 4 runs (spin-polarised): from 22 s (2 atoms, 10,976 k-points, 5 steps) to 9.4 h (63 atoms, 80 k-points, 6 steps) on 16 vCPUs, summing to 9.4 h.", "r²SCAN single point with band energies, 2 runs (1 atom, 27×27×27 k-mesh, spin-polarised): 10 s (bands at 572 k-points) and 24 s (bands at 515 k-points) on 4 vCPUs (Intel Xeon).", "The learned potential PET-OMat, first guess at the structure, which DFT may not use (1 atom): 10 s on 4 vCPUs (Intel Xeon).", "The learned potential PET-OMat, relaxations of the shaken end members, with the choice of their supercell (63 atoms): 34 s on 4 vCPUs (Intel Xeon).", "icet and the learned potential PET-OMat, search for a special quasirandom structure, and its relaxation to start DFT from (63 atoms): 23 s on 4 vCPUs (Intel Xeon).", "Together these used 235 vCPU-hours.", "Its runs, timed or not, include those on its pure end members."]}}